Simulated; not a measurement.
{"formula": "Na2LiCrBr6", "space_group": "R3", "property": "refractive index and optical absorption", "method": {"name": "r²SCAN+U+rVV10 by independent particles, moved to HSE06's gap, without excitons, local fields, phonons or spin–orbit coupling", "program": "dft", "known_error": "We have no test on magnets, and in our tests on 54 other crystals with direct gaps over 1.2 eV, it missed the refractive index measured below the gap by 3% on average."}, "notes": ["In a magnet one shift for all transitions is crude, and those within an ion's own shell, which colour many such crystals, are missing.", "The onsets share the error of HSE06's gap. In our tests on 44 magnetic insulators of 3d metals, HSE06 missed the measured gap, mostly an edge of absorption, by 0.7 eV on average, and was usually too wide.", "Coordinates of k are in the reciprocal axes of the conventional cell.", "The remaining notes are on the crystal's structure and ground state.", "In our tests on five chlorides and bromides, the gap in r²SCAN with a U was up to 1.5 eV too narrow.", "r²SCAN+U+rVV10 can choose the wrong magnetic order, or give one to a crystal that really has none."], "caution": "The crystal's structure or ground state is in some doubt; see the notes after the results.", "structure": {"cell": {"a": 6.789, "c": 20.315}, "sites": [["Na", "3a", 0, 0, 0], ["Na", "3a", 0, 0, 0.4948], ["Li", "3a", 0, 0, 0.1669], ["Cr", "3a", 0, 0, 0.8245], ["Br", "9b", 0.0171, 0.7069, 0.8991], ["Br", "9b", 0.0086, 0.309, 0.7529]], "relaxed_in": "r²SCAN+U+rVV10 (U = 1 eV on Cr)", "starting_structure": "a calculated one from the Alexandria database"}, "values": {"refractive_index_at_long_wavelengths": 1.85, "electronic_permittivity": 3.43, "refractive_index_at_589_nm": 1.92, "refractive_index_at_589_nm_by_polarisation": {"across c": 1.93, "along c": 1.91}, "birefringence_at_long_wavelengths": 0.017, "birefringence_at_589_nm": 0.023, "abbe_number": 14, "onset_of_direct_absorption_at_1_per_μm_eV": 3.39, "onset_above_band_gap_eV": 0.13, "onset_of_direct_absorption_at_10_per_μm_eV": 3.44, "direct_absorption_at_589_nm_per_μm": 0, "efficiency_of_an_ideal_solar_cell_0.5_μm_thick_by_direct_absorption_percent": 1.7}, "ground_state": {"method": "r²SCAN+U+rVV10", "program": "dft", "energy_above_hull_meV_per_atom": 34, "magnetic_order": "ferromagnetic", "kind_of_order_is_decided_in_this_method": false}, "notes_on_the_results": {"notes": ["Every transition is moved up by 0.90 eV, which makes the least direct gap 3.39 eV, as in HSE06. The band gap in HSE06 is 3.26 eV, and without phonons nothing is absorbed between the two.", "The transition across r²SCAN+U+rVV10's least direct gap, at a point near k = (0.16, 0.18, 0.83), is weak: its Kane energy 2|p|²/m is 0.12 eV, as a mean over polarisations (0.18 across c and 0.00 along c). The first transition at that point whose mean Kane energy is 1 eV or more lies 1.91 eV higher. But absorption is strong just above that gap, so the transition across the least direct gap doesn't describe the edge.", "The polarisations' onsets lie close together: their spread, from where one reaches 1 per μm to where all do, is 0.01 eV.", "Up to 10 eV, the mean ε₂, smoothed by 0.1 eV, has peaks of 2.0 at 3.6 eV, 4.2 at 5.5 eV and 1.5 at 7.4 eV.", "The remaining notes are on the crystal's structure and ground state.", "The magnetic order is undecided, since the lowest states are too close to rank with confidence.", "The gap depends on the order: in r²SCAN+U+rVV10 and on the same k-points, another state, with opposed spins and no net moment, has a gap that is 0.06 eV wider."]}, "run_times": {"this_property": ["HSE06 single point with band energies (10 atoms, 25 k-points, bands at 8 k-points, spin-polarised): 51 s on 16 vCPUs (Intel Xeon).", "r²SCAN+U+rVV10 single point with independent-particle optics (10 atoms, 256 k-points, 94 bands, k·p interpolation between the k-points, spin-polarised): 1.9 min on 16 vCPUs (Intel Xeon).", "r²SCAN+U+rVV10 single point with independent-particle optics (10 atoms, 256 k-points, 1 k-point for the optics, 24 empty bands, spin-polarised): 65 s on 16 vCPUs (Intel Xeon).", "Together these used 61 vCPU-minutes."]}}